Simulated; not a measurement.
{"material": "amorphous As₄₈Ge₁₇S₃₀Te₅", "family": "selector and phase-change alloys", "design": {"base": "As", "second": "Te", "second_percent": 5, "third": "Ge", "third_percent": 17, "fourth": "S", "fourth_percent": 30}, "nominal_atomic_percent": {"As": 48.0, "Ge": 17.0, "S": 30.0, "Te": 5.0}, "method": "One cell of this glass, which learned potentials quenched from the melt and DFT then relaxed. One cell's values scatter about the glass's. The melts were cooled under a load, which was chosen to bring six trial glasses near their measured densities. So fast a quench leaves more disorder than a real glass has, and the composition may really crystallise or unmix. VASP then calculated the cells in r²SCAN+rVV10 at one k-point, without spin. A cell counts as relaxed if no force is over 0.15 eV/Å. A learned potential proposes how the ions follow a strain or a field, and directions in which it slides are pinned. That can leave one cell's modulus a fifth too high. The moduli are Voigt's averages, an upper bound. Neighbours are counted within 0.4 Å of the sum of their covalent radii but not across four-membered rings, and their means are over the atoms. The mean bond length averages each kind of bond's median. The formation energy is from the elements' crystals and molecules, whose runs had their own cutoff and k-meshes, with no correction. The electrons' responses are plain r²SCAN's. The spectrum is of independent electrons on a finer mesh, with the empty bands raised by HSE06's shift. Tauc's line is fitted where α is 100,000 to 400,000 per cm. The index is at 1550 nm, from that spectrum alone. The index leaves out the defects' absorption, below the Tauc gap or under 0.25 eV in r²SCAN. A nearly gapless cell's index can be a fifth from the others'.", "check_against_measurements": {"summary": "Against measurements on chalcogenide films and glasses, this method's mean error, and its root-mean-square error in a change, were: density 3% low and 4% (32 cases, and 1 with no value); Young's modulus 14% low and 20% (32 cases); index 7% high and 11% (18 cases); dielectric constant κ 4% high and 24% (8 cases, and 2 with no value); Tauc gap 22% low and 29% (27 cases). Over amorphous materials of all sorts, they were 1% high and 2% for 50 bond lengths, and 1% high and 13% for 53 coordination numbers. Between like materials the Tauc gap did no better than predicting no change. There were too few cases to judge dielectric constant κ. No formation energy or thermal conductivity was compared.", "properties": {"density": {"bar": "met", "least_change_taken_as_resolved": "10%"}, "Young's modulus": {"bar": "missed, with an error in a change of 20%, against a bar of 13% and 44% for predicting no change", "least_change_taken_as_resolved": "22%"}, "refractive index": {"bar": "missed, with an error in a change of 11%, against a bar of 3.5% and 22% for predicting no change", "least_change_taken_as_resolved": "13%"}, "mean bond length": {"bar": "missed, with an error in a change of 2.7% among films, against a bar of 2% and 22% for predicting no change", "least_change_taken_as_resolved": "4%"}, "mean coordination number": {"bar": "missed, with an error in a change of 13% (15% among films), against a bar of 10% and 69% for predicting no change", "least_change_taken_as_resolved": "17%"}}, "failed": {"Tauc gap, between like materials": "an error in a change of 29%, against a bar of 9% and 24% for predicting no change"}}, "atoms_in_the_cell": {"As": 48, "Ge": 17, "S": 30, "Te": 5}, "density_g_per_cm3": 4.055, "youngs_modulus_gpa": 28.287, "mean_coordination": 2.8, "mean_bond_length_angstrom": 2.401, "formation_energy_ev_per_atom": -0.035, "refractive_index": 3.114, "tauc_gap_ev": 1.245, "bulk_modulus_gpa": 19.18, "shear_modulus_gpa": 11.277, "hse06_gap_between_levels_at_gamma_ev": 1.073, "failures": ["It gave no response to a field. The electrons didn't reach self-consistency."], "structure_from_the_learned_potential": {"cubic_cell_side_angstrom": 13.807, "positions_angstrom": {"As": [[2.101, 2.923, 10.312], [5.506, 8.219, 7.082], [2.491, 3.684, 6.565], [5.119, 13.259, 1.701], [13.788, 8.578, 11.868], [12.062, 10.028, 0.907], [0.963, 9.065, 6.499], [6.404, 13.787, 7.351], [7.067, 6.336, 6.666], [11.297, 10.239, 7.74], [12.077, 12.307, 6.589], [5.062, 8.264, 3.508], [6.459, 9.521, 5.162], [6.003, 1.029, 5.146], [12.78, 3.47, 0.397], [0.118, 4.303, 3.578], [1.484, 6.873, 5.49], [10.152, 0.046, 7.063], [12.096, 2.883, 2.712], [8.326, 12.186, 7.229], [11.687, 8.218, 2.533], [1.697, 1.877, 8.044], [9.984, 10.999, 3.986], [8.137, 2.246, 5.306], [0.237, 11.298, 3.918], [4.426, 5.446, 12.076], [9.411, 8.656, 3.363], [6.862, 5.607, 3.31], [8.818, 11.481, 9.607], [10.377, 4.673, 2.793], [0.297, 0.963, 5.381], [12.663, 6.416, 12.672], [1.757, 2.641, 4.383], [5.492, 4.962, 5.307], [6.405, 12.803, 3.761], [4.96, 10.815, 1.315], [10.777, 11.911, 1.848], [1.531, 12.027, 0.462], [3.569, 10.231, 3.298], [1.312, 9.133, 8.955], [4.756, 10.681, 10.62], [12.351, 8.496, 6.357], [0.779, 5.298, 7.27], [4.037, 7.025, 5.438], [13.624, 12.905, 8.493], [0.6, 10.151, 1.799], [4.823, 11.405, 5.072], [7.975, 9.123, 9.242]], "Ge": [[12.133, 9.821, 4.319], [10.043, 4.362, 13.464], [6.843, 12.062, 10.994], [3.249, 12.615, 8.681], [7.016, 0.716, 10.991], [13.158, 10.594, 9.28], [7.043, 1.886, 8.81], [6.671, 2.838, 0.031], [13.219, 1.835, 11.328], [8.222, 3.432, 3.11], [1.723, 5.359, 0.568], [8.951, 9.869, 12.927], [8.656, 6.423, 10.733], [12.867, 4.355, 5.733], [5.09, 5.518, 1.569], [10.042, 2.268, 10.473], [6.652, 5.572, 9.036]], "S": [[0.054, 3.853, 10.629], [5.565, 3.553, 8.851], [13.654, 6.51, 0.939], [1.604, 12.091, 7.314], [9.663, 0.622, 4.906], [7.732, 4.634, 13.084], [12.333, 1.441, 13.329], [3.004, 6.011, 2.318], [4.728, 3.398, 1.02], [9.747, 7.783, 9.104], [12.363, 10.276, 11.34], [5.337, 6.886, 13.607], [0.068, 7.484, 9.865], [7.928, 1.797, 1.564], [10.528, 6.714, 13.306], [10.748, 4.221, 11.2], [5.52, 1.59, 12.376], [3.328, 10.781, 13.619], [2.281, 6.085, 12.349], [8.99, 1.053, 11.988], [3.762, 0.933, 8.214], [11.786, 0.97, 9.868], [4.779, 11.009, 8.354], [12.544, 2.199, 6.368], [3.1, 12.23, 10.866], [7.426, 8.57, 11.4], [7.457, 11.675, 13.096], [1.28, 3.181, 0.59], [9.032, 2.877, 8.585], [1.468, 0.97, 11.297]], "Te": [[4.428, 6.835, 9.823], [7.831, 8.605, 1.333], [10.516, 5.389, 5.373], [2.593, 13.608, 2.31], [12.763, 13.387, 3.013]]}}, "structure_relaxed_by_dft": {"cubic_cell_side_angstrom": 13.81, "positions_angstrom": {"As": [[2.144, 2.905, 10.467], [5.267, 8.063, 6.952], [2.444, 3.74, 6.652], [5.381, 13.212, 1.595], [13.69, 8.499, 11.919], [11.918, 10.757, 0.959], [1.126, 9.017, 6.577], [6.372, 13.752, 7.273], [6.966, 6.297, 6.702], [11.26, 10.087, 7.608], [12.021, 12.284, 6.699], [5.72, 8.33, 3.292], [6.525, 9.506, 5.339], [6.034, 0.923, 5.016], [12.777, 3.426, 0.487], [0.102, 4.211, 3.652], [1.489, 6.816, 5.523], [10.058, 13.765, 7.17], [12.055, 2.799, 2.817], [8.258, 12.107, 7.085], [11.623, 8.667, 2.235], [1.675, 1.949, 8.172], [10.228, 11.186, 4.369], [8.105, 2.22, 5.288], [0.516, 11.327, 3.925], [4.426, 5.436, 12.129], [9.53, 8.955, 3.514], [6.867, 5.512, 3.293], [8.79, 11.35, 9.397], [10.374, 4.652, 2.832], [0.096, 1.017, 5.789], [12.646, 6.357, 12.861], [1.644, 2.543, 4.561], [5.408, 4.916, 5.298], [6.633, 12.684, 3.681], [5.025, 10.82, 1.006], [10.823, 12.494, 2.38], [1.668, 12.45, 0.468], [3.906, 9.997, 3.037], [1.263, 9.075, 9.082], [4.706, 10.682, 10.508], [12.531, 8.456, 6.259], [0.712, 5.333, 7.339], [3.989, 6.984, 5.129], [13.538, 12.791, 8.663], [0.527, 10.539, 1.623], [4.878, 11.359, 4.864], [7.941, 8.994, 9.059]], "Ge": [[12.342, 9.881, 4.27], [9.947, 4.294, 13.438], [6.86, 11.985, 10.82], [3.19, 12.606, 8.557], [7.016, 0.644, 10.897], [13.01, 10.457, 9.305], [6.992, 1.862, 8.745], [6.646, 2.736, 13.772], [13.197, 1.831, 11.358], [8.231, 3.361, 3.088], [1.714, 5.351, 0.672], [8.864, 9.629, 12.762], [8.593, 6.341, 10.72], [12.79, 4.43, 5.784], [5.102, 5.426, 1.577], [10.034, 2.3, 10.427], [6.592, 5.509, 9.067]], "S": [[0.097, 3.857, 10.777], [5.479, 3.5, 8.836], [13.693, 6.565, 1.116], [1.43, 12.002, 7.35], [9.687, 0.627, 4.988], [7.656, 4.436, 12.778], [12.272, 1.431, 13.36], [3.045, 5.922, 2.396], [4.716, 3.316, 0.981], [9.725, 7.654, 9.057], [12.106, 10.045, 11.317], [5.408, 6.866, 13.687], [0.058, 7.357, 9.953], [7.983, 1.76, 1.492], [10.51, 6.673, 13.409], [10.782, 4.218, 11.212], [5.514, 1.377, 12.387], [3.255, 11.039, 13.456], [2.289, 6.097, 12.467], [9.024, 0.927, 11.852], [3.685, 0.904, 7.965], [11.809, 1.052, 9.796], [4.683, 10.974, 8.225], [12.285, 2.323, 6.471], [3.151, 12.338, 10.761], [7.296, 8.531, 11.231], [7.73, 11.641, 12.867], [1.24, 3.144, 0.68], [8.967, 2.928, 8.573], [1.435, 0.936, 11.375]], "Te": [[4.329, 6.748, 9.855], [7.702, 9.507, 1.735], [10.415, 5.438, 5.384], [2.945, 13.553, 2.497], [13.122, 13.581, 3.247]]}}, "run_times": ["melt and quench on a learned NEP in LAMMPS, and an anneal on PET-MAD-S 1.6, 6 runs (100 atoms): 1,122 to 1,269 s each on 4 vCPUs (AMD EPYC).", "r²SCAN+rVV10 relaxation in VASP, 6 runs (100 atoms): 509 to 2,890 s each on 16 vCPUs (AMD EPYC).", "r²SCAN response to a field in VASP, 3 runs (100 atoms): 1,355 to 2,629 s each on 16 vCPUs (AMD EPYC, Intel Xeon).", "r²SCAN+rVV10 force constants in VASP, 3 runs (100 atoms): 433 to 729 s each on 16 vCPUs (AMD EPYC, Intel Xeon).", "r²SCAN+rVV10 elastic constants in VASP, 6 runs (100 atoms): 596 to 1,744 s each on 16 vCPUs (AMD EPYC, Intel Xeon).", "HSE06 levels in VASP, 4 runs (100 atoms): 111 to 230 s each on 16 vCPUs (AMD EPYC, Intel Xeon).", "r²SCAN optical spectrum in VASP, 4 runs (100 atoms): 518 to 652 s each on 16 vCPUs (AMD EPYC, Intel Xeon).", "r²SCAN response to a field in VASP, with no result: 3,947 s on 16 vCPUs (AMD EPYC)."]}